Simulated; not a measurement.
{"formula": "Sr2Au4InGe3", "space_group": "P-4m2", "property": "optical response and colour of a metal", "method": {"name": "r²SCAN", "program": "dft", "known_error": "In our tests on 21 metals, its reflectance near 633 nm missed the measured one by 4 percentage points in the median, but by 19 to 28 in copper, TiN and AuAl₂, and in an earlier test by 38 in VN."}, "notes": ["The spectrum is that of independent particles, without local fields or spin–orbit coupling. The free electrons' damping isn't calculated, but taken as 0.1 eV. The transitions between bands are smeared by 0.1 eV, and their lifetimes, which would smooth peaks and dips, are left out.", "A reflectance is a flat surface's at normal incidence, and the colour is that of its mirror reflection in daylight. They and ε are means over polarisations. The film is free-standing and has that mean ε, and the sunlight is AM1.5G. The sphere is far smaller than the wavelength, and a value for a range is a mean over photon energy.", "r²SCAN puts the filled d bands of Au too high, so any transitions from them begin too low, in a true metal by some tenths of an eV.", "The lowest plasmon is taken as the first energy at which ε₁ rises through zero with an ε₂ under 2, or under 5 if that zero is sharp. The strongest peak of energy loss can lie far higher. Over 8 eV ε₁ often grazes zero, so the plasmon can be many eV wide, and another zero could have counted. Its energy hasn't been tested against measurement."], "values": {"unscreened_plasma_energy_of_free_electrons_eV": 5.12, "least_unscreened_plasma_energy_over_polarisations_eV": 4.63, "polarisation_of_plasmon_and_onset": "across c", "lowest_plasmon_eV": 12.5, "interband_onset_eV": null, "reflectance_percent": {"450 nm": 46, "550 nm": 50, "633 nm": 53, "650 nm": 55}, "permittivity_at_633_nm": {"ε1": -3.0, "ε2": 12}, "interband_ε2": {"0.5 eV": 64, "0.75 eV": 40, "1 eV": 21, "1.25 eV": 17, "1.5 eV": 18, "2 eV": 12, "3 eV": 11, "5 eV": 6.2}, "plasmonic_quality_−ε1/ε2_at_633_nm": 0.26, "colour_CIELAB": {"L*": 76, "a*": 1, "b*": 3, "C*": 3}, "sunlight_absorbed_by_an_opaque_piece_percent": 38, "daylight_through_a_10_nm_film_percent": 34, "width_of_hyperbolic_range_eV": 0.0, "absorption_of_a_small_sphere_in_water_um2_per_um3": {"400 to 700 nm": 22, "700 to 1350 nm": 6.3}, "mean_interband_ε2_from_800_to_2500_nm": 30}, "structure": {"cell": {"a": 4.495, "c": 11.005}, "sites": [["Sr", "2g", 0, 0.5, 0.2374], ["Au", "1a", 0, 0, 0], ["Au", "1b", 0.5, 0.5, 0], ["Au", "2g", 0, 0.5, 0.6442], ["In", "1c", 0.5, 0.5, 0.5], ["Ge", "1d", 0, 0, 0.5], ["Ge", "2g", 0, 0.5, 0.8736]], "relaxed_in": "r²SCAN", "starting_structure": "a calculated one from the Alexandria database"}, "ground_state": {"method": "r²SCAN", "program": "dft", "energy_above_hull_meV_per_atom": 8, "magnetic_order": "none"}, "notes_on_the_results": {"notes": ["The free electrons' plasma energy is 5.12 eV (5.3 across c and 4.6 along c). The plasmon is given for light polarised across c, where the crystal conducts best. With the transitions between bands, the lowest plasmon lies at 12.50 eV, where that polarisation's ε₁ rises through zero and ε₂, with the free electrons' part, is 1.0.", "For light polarised across c, the ε₂ of the transitions between bands is already over 1 at 0.3 eV, the lowest energy that is looked at, so no onset is given. A clear window, in which it stays under 1 just above the plasmon, is looked for only where the plasmon lies under 5 eV.", "At 633 nm, depending on the polarisation, it reflects 51% across c and 56% along c, a contrast of 6 points by the unrounded values.", "The absorption of a small sphere of it in water has no strong, clear peak between 0.5 and 5 eV, but rises to 71 μm² per μm³ by 5 eV. The sphere's plasmon needs ε₁ near −3.5 and a small ε₂.", "From 3.88 eV to 4.48 eV, ε₁ is negative for one polarisation and positive for another, and that is the widest of several such stretches. But to count as hyperbolic it has to be larger in size than ε₂ in both, and no such range is 0.05 eV wide. Within that stretch it comes nearest at 4.32 eV, where ε is −1.3 + 5.9i across c and 0.38 + 8.0i along c."]}, "run_times": {"this_property": ["r²SCAN single point with independent-particle optics (10 atoms, 256 k-points, 128-point k-mesh for the optics, 151 bands, k·p interpolation between the k-points): 2.2 min on 4 vCPUs (AMD EPYC)."]}}